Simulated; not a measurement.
{"formula": "ZnMnGa4Se8", "space_group": "C2", "property": "effective masses", "method": {"name": "r²SCAN+rVV10 without spin–orbit coupling or phonons, as the bare bands' conductivity masses, averaged over each edge's carriers at 300 K", "program": "The DFT code and BoltzTraP2 26.3.1", "known_error": "We have no test on magnets, whose masses depend strongly on the functional."}, "notes": ["A carrier's mass is the harmonic mean over directions.", "The distance to the next band is the least at one k-point, among the states within 0.1 eV of the edge.", "The masses are averaged over magnetic domains.", "The moments are held in their order, which a real crystal may have lost at 300 K. Another order, even of nearly the same energy, can halve or double a heavy mass.", "The remaining notes are on the crystal's structure and ground state.", "Without a U, the gap in r²SCAN+rVV10 of a compound with moments on an open d shell can be several times too narrow.", "r²SCAN+rVV10 can choose the wrong magnetic order, or give one to a crystal that really has none."], "values": {"electron_mass_mₑ": 0.22, "electron_masses_by_direction_mₑ": {"at 3° from c": 0.19, "at 3° from the normal to the bc plane": 0.22, "along b": 0.25}, "electron_density_of_states_mass_mₑ": 0.21, "effective_density_of_conduction_states_at_300_K_per_cm3": 2.4e+18, "distance_to_the_next_conduction_band_of_its_spin_eV": 0.45, "hole_mass_mₑ": 2.2, "hole_masses_by_direction_mₑ": {"along b": 1.6, "at 16° from the normal to the bc plane": 2.3, "at 16° from c": 3.1}, "hole_density_of_states_mass_mₑ": 4.4, "effective_density_of_valence_states_at_300_K_per_cm3": 2.3e+20, "distance_to_the_next_valence_band_of_its_spin_eV": 0.01}, "structure": {"cell": {"a": 7.892, "b": 10.853, "c": 7.894, "beta": 90.03}, "sites": [["Zn", "2a", 0, 0, 0], ["Mn", "2b", 0, 0.4986, 0.5], ["Ga", "2a", 0, 0.4984, 0], ["Ga", "2b", 0, 0.0002, 0.5], ["Ga", "4c", 0.2497, 0.2494, 0.7533], ["Se", "4c", 0.0103, 0.8673, 0.7467], ["Se", "4c", 0.0125, 0.3633, 0.2413], ["Se", "4c", 0.2425, 0.1354, 0.4904], ["Se", "4c", 0.2455, 0.6313, 0.9871]], "relaxed_in": "r²SCAN+rVV10", "starting_structure": "a calculated one from the Alexandria database"}, "ground_state": {"method": "r²SCAN+rVV10", "program": "dft", "energy_above_hull_meV_per_atom": 1, "magnetic_order": "antiferromagnetic"}, "notes_on_the_results": {"notes": ["The magnetic cell is twice as large as the crystal's primitive cell. That folds the bands, so the next band can be the same one, brought from another wavevector."]}, "run_times": {"this_property": ["r²SCAN+rVV10 single point with band energies, 7 runs (28 atoms, 64 k-points, spin-polarised): from 51 s (bands at 1 k-point) to 9.3 min (bands at 320 k-points) on 16 vCPUs (AMD EPYC), summing to 39 min.", "BoltzTraP2, band interpolation and Boltzmann transport (28 atoms, 18 bands, 684 irreducible k-points): 33 s on 4 vCPUs (AMD EPYC).", "Together these used 10 vCPU-hours."]}}